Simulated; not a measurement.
{"formula": "CrAs", "space_group": "P6_3/mmc", "property": "the elastic constants, and the bulk, shear and Young's moduli", "method": {"name": "small strains, starting from the crystal as relaxed in r²SCAN+rVV10", "program": "our DFT code", "run_in": "r²SCAN+rVV10", "as_run": ["Our DFT code strained the relaxed crystal, in r²SCAN+rVV10."], "in_general": "The cell is strained slightly along each independent direction, its atoms are relaxed, and the elastic constants are read from the stresses, in the ground state's own method and magnetic order. The moduli are Hill's means for a dense polycrystal at 0 K. They say how a perfect crystal gives at first, and nothing of when it yields or breaks. Our DFT code, VASP or ABINIT gives the forces and stresses, and our own scripts fit the constants to them. Outside our DFT code they also relax the atoms, and they correct VASP's stress for its cutoff."}, "notes": ["Our DFT code strained the relaxed crystal, in r²SCAN+rVV10."], "structure": {"cell": {"a": 3.747, "c": 5.43}, "sites": [["Cr", "2a", 0, 0, 0], ["As", "2c", "1/3", "2/3", 0.25]], "relaxed_in": "r²SCAN+rVV10", "starting_structure": "a measured one from the Crystallography Open Database"}, "values": {"bulk_modulus_in_GPa": 107, "shear_modulus_in_GPa": 69, "Young's_modulus_in_GPa": 171}, "notes_on_the_results": {"notes": ["Elastic constants in GPa (atoms relaxed under strains of about 2%, x along a and y in the plane of a and b, averaged over magnetic domains): C₁₁ = 187, C₁₂ = 73.8, C₁₃ = 73.2, C₃₃ = 153, C₄₄ = 104.", "A polycrystal, by Hill's mean: bulk modulus 107 GPa, shear modulus 69.2 GPa, Young's modulus 171 GPa, Poisson's ratio 0.23."]}, "run_times": {"this_calculation": ["Our DFT code, r²SCAN+rVV10 relaxation in a fixed cell for the elastic constants, 7 runs (8 atoms, 2,574 k-points, spin-polarised): from 1.7 min (1 step) to 7.2 min (3 steps) on 16 vCPUs, summing to 36 min."]}}